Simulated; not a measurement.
{"formula": "ZrTiFe4", "space_group": "P-3m1", "property": "orbital make-up of the electronic states", "method": {"name": "r²SCAN, with Löwdin's projections of the states", "program": "our DFT code", "known_error": "In our tests on 61 crystals, our DFT code and VASP agreed within 0.05 eV on a centre and 1 point on a share nine times in ten, but another choice of orbitals often changes a share by 10 to 60% of itself, and typically moves a centre by 0.1 eV, or by 0.3 for an early metal's d and 0.7 for a metal's p."}, "notes": ["Our DFT code projects the states on free atoms' orbitals, made orthogonal by Löwdin's method, and our own script averages over energy, so counts and shares are approximate.", "A shell's centre is the mean energy of the middle 80% of its filled states, over all its element's atoms, and its marks are the means around their 10% and 90% points. Its count includes its share of the bonds, so a formally empty shell has one too.", "Energies are from the Fermi level, and states are counted down to −12 eV, or −17 for Zr 4d and Ti 3d. A shell may have gaps between its marks, so its centre is a mean and needn't be a level. Weight in a distant band can pull a mark far out, and the centre too.", "Densities of states are of both spins, and are converged to about 5%, except beside narrow peaks and in dips. Those at the Fermi level are averaged over about 0.1 eV, so beside a steep edge they take in its tail.", "The rest of the states lies in shells that aren't named, such as most elements' outer s, or in no orbital, as between the atoms. Most metals' empty p shells aren't projected on, so their neighbours' counts and shares take in part of that weight.", "The remaining notes are on the crystal's structure and ground state.", "r²SCAN puts the magnetic metals Cr, Fe and Co too low in energy beside many of their compounds, so one that has been made can seem unstable, most of all where that element is among its competing phases.", "r²SCAN can give a metal moments that are too large, or that the real one lacks, and can choose the wrong order."], "structure": {"cell": {"a": 4.944, "c": 8.023}, "sites": [["Zr", "2d", "1/3", "2/3", 0.0679], ["Ti", "2d", "1/3", "2/3", 0.4464], ["Fe", "1a", 0, 0, 0], ["Fe", "1b", 0, 0, 0.5], ["Fe", "6i", 0.1681, 0.8319, 0.7439]], "relaxed_in": "r²SCAN", "starting_structure": "a calculated one from the Materials Project"}, "values": {"filled_shells": {"Zr 4d": {"electrons_per_atom": 3.2, "centre_eV": -2.4, "lower_mark_eV": -4.5, "upper_mark_eV": -0.8}, "Ti 3d": {"electrons_per_atom": 2.9, "centre_eV": -1.97, "lower_mark_eV": -4.0, "upper_mark_eV": -0.7}, "Fe 3d": {"electrons_per_atom": 6.8, "centre_eV": -2.63, "lower_mark_eV": -4.3, "upper_mark_eV": -1.0}}, "states_at_the_fermi_level_per_eV_per_atom": 0.54, "mean_states_per_eV_per_atom_in_ranges_from_the_fermi_level": {"−1.5 to 0 eV": 1.07, "−0.3 to 0 eV": 0.45, "0 to 0.3 eV": 0.7, "0 to 1.5 eV": 1.11}, "shares_at_the_fermi_level_percent": {"Fe 3d": 50, "Ti 3d": 16, "Zr 4d": 16, "the rest": 18}, "states_at_the_fermi_level_per_eV_per_atom_of_its_element": {"Zr 4d": 0.51, "Ti 3d": 0.52, "Fe 3d": 0.41}}, "ground_state": {"method": "r²SCAN", "program": "our DFT code", "energy_above_hull_meV_per_atom": 12, "magnetic_order": "ferrimagnetic"}, "notes_on_the_results": {"notes": ["Within 1.5 eV of the Fermi level the density of states, per eV and atom and averaged over about 0.1 eV, is highest (2.10) at −1.35 eV. It stays above half of that from −2.08 to −0.88 eV, which reaches beyond those 1.5 eV. Within 1.5 eV of the Fermi level it is lowest (0.40) at −0.35 eV.", "The remaining notes are on the crystal's structure and ground state.", "Another structure of this formula, one built by analogy with a form of HfZrFe₄, in space group F-43m, lies 12 meV per atom below the crystal."]}, "run_times": {"this_property": ["Our DFT code, r²SCAN single point with density of states (12 atoms, 320 k-points, 1,800-point k-mesh for the density of states, spin-polarised): 62 s on 16 vCPUs (Intel Xeon)."]}}